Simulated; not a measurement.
{"formula": "V6RhIr", "space_group": "Pm-3", "property": "relaxed structure and formation energy", "method": {"name": "r²SCAN", "program": "dft", "known_error": "On alloys and other crystals with few anions or none in our tests, it missed measured formation enthalpies by 0.05 eV per atom and volumes by 1.5% on average. Its competing phases and elements may have used any of our builds. Put on one zero, their energies agreed within 0.13 meV per atom in nine of ten, but about one magnetic run in fifty ended in another state."}, "notes": ["A learned potential took the relaxation's first steps, and DFT finished it. No distortion of lower symmetry was looked for, except any that an order of spins or orbitals brings, so the crystal may be unstable against one.", "The values with spin–orbit coupling rest on a further run, with no atom moved. All the others leave it out.", "The hull is built from a list of measured and predicted phases of these elements, in the same method. Most of those were relaxed by a learned potential and then loosely by DFT, which in a few left the potential's cell as it was.", "In our tests the cohesive energies of 22 transition metals missed by 0.4 eV per atom on average, and a compound carries its elements' errors in proportion.", "The states at the Fermi level are averaged over about 0.1 eV.", "The formation energy is relative to bcc V, fcc Rh and fcc Ir.", "Our list of phases has no other structure of this formula, so none was compared."], "values": {"formation_energy_eV_per_atom": -0.463, "energy_above_hull_meV_per_atom": 1, "cohesive_energy_eV_per_atom": 5.54, "band_gap_eV": 0.0, "states_at_fermi_level_per_eV_per_atom": 0.48, "unenhanced_sommerfeld_coefficient_mJ_per_K2_per_mol_of_atoms": 1.13, "density_g_per_cm3": 9.3, "volume_Å3_per_atom": 13.41, "magnetic_order": "none", "formation_energy_with_spin_orbit_eV_per_atom": -0.468, "band_gap_with_spin_orbit_eV": 0.0, "states_at_fermi_level_with_spin_orbit_per_eV_per_atom": 0.49, "dimensions_of_bonding": 3, "is_polar": false, "nearest_neighbours_Å": {"V–V": 2.38, "V–Ir": 2.66, "V–Rh": 2.66}, "neighbours": {"V": "10 V (2 at 2.38 and 8 at 2.91 Å), 2 Rh at 2.66 Å and 2 Ir at 2.66 Å", "Rh": "12 V at 2.66 Å [icosahedron]", "Ir": "12 V at 2.66 Å [icosahedron]"}, "lowest_mixture_of_other_formulas": [{"formula": "V3Ir", "space_group": "Pm-3n", "share_of_atoms": 0.5, "formation_energy_eV_per_atom": -0.563, "structure_is_from": "the Materials Project"}, {"formula": "V3Rh", "space_group": "Pm-3n", "share_of_atoms": 0.5, "formation_energy_eV_per_atom": -0.365, "structure_is_from": "the Materials Project"}], "energy_above_that_mixture_meV_per_atom": 1}, "structure": {"cell": {"a": 4.752}, "sites": [["V", "6f", 0.25, 0, 0.5], ["Rh", "1a", 0, 0, 0], ["Ir", "1b", 0.5, 0.5, 0.5]], "relaxed_in": "r²SCAN", "before_relaxation": {"source": "a calculated one from the Open Quantum Materials Database", "space_group": "Pm-3", "cell": {"a": 4.758}, "sites": [["V", "6f", 0.25, 0, 0.5], ["Rh", "1a", 0, 0, 0], ["Ir", "1b", 0.5, 0.5, 0.5]]}}, "notes_on_the_results": {"notes": ["The relaxed crystal is itself among the listed phases, one from OQMD.", "No lower state came from starting with parallel or opposed spins."]}, "run_times": {"relaxation_and_ground_state": ["The learned potential PET-OMat, first guess at the structure, which DFT may not use (8 atoms): 11 s on 4 vCPUs (AMD EPYC).", "r²SCAN single point, 7 runs (8 atoms): from 8 s (432 k-points, light settings) to 28 s (432 k-points, spin-polarised, light settings) on 4 vCPUs (AMD EPYC), summing to 1.7 min.", "r²SCAN single point, 3 runs (16 atoms, spin-polarised, light settings): from 14 s (6×6×6 k-mesh) to 23 s (216 k-points) on 16 vCPUs (AMD EPYC), summing to 52 s.", "r²SCAN relaxation (8 atoms, 432 k-points, 5 steps): 13 s on 4 vCPUs (AMD EPYC).", "r²SCAN single point with band energies (8 atoms, 432 k-points, bands at 121 k-points): 13 s on 4 vCPUs (AMD EPYC).", "r²SCAN single point with density of states (8 atoms, 250 k-points, 2,000-point k-mesh for the density of states): 12 s on 4 vCPUs (AMD EPYC).", "r²SCAN+SOC single point with density of states (8 atoms, 250 k-points, 2,000-point k-mesh for the density of states): 15 s on 16 vCPUs (AMD EPYC).", "Together these used 28 vCPU-minutes."]}}